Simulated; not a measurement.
{"formula": "Nb2OsB2", "space_group": "P4/mnc", "property": "electric field gradients and quadrupole couplings", "method": {"name": "r²SCAN", "program": "dft", "known_error": "These runs use's own PAW data, which differ from the ground state's."}, "notes": ["The gradients are for atoms at rest. Vzz is the tensor's principal value of largest size. A coupling is the size of eQVzz/h, for the isotope's tabulated quadrupole moment Q (Stone, IAEA, INDC(NDS)-0833, 2021).", "Spin–orbit coupling is left out, which can move the gradients at and beside Os. In our tests it moved some heavy elements' by next to nothing, and Bi's in Bi₂Se₃ by over half.", "We haven't compared a gradient at Os with measurement, so the known error doesn't cover it."], "caution": "Some of these results are doubtful; see the notes after them.", "structure": {"cell": {"a": 5.899, "c": 6.864}, "sites": [["Nb", "8h", 0.1643, 0.3137, 0], ["Os", "4e", 0, 0, 0.2798], ["B", "8g", 0.114, 0.614, 0.25]], "relaxed_in": "r²SCAN", "starting_structure": "a calculated one from the Materials Project"}, "values": {"sites": {"Nb": {"Vzz_1e21_V_per_m2": -3.79, "asymmetry": 0.58, "isotope": "93Nb", "quadrupole_coupling_size_MHz": 29.3, "highest_NQR_line_MHz": 4.75}, "Os": {"Vzz_1e21_V_per_m2": -3.69, "asymmetry": 0.0, "Vzz_axis": "along c", "isotope": "189Os", "quadrupole_coupling_size_MHz": 76.8, "highest_NQR_line_MHz": 38.4}, "B": {"Vzz_1e21_V_per_m2": -0.3, "asymmetry": 0.14, "isotope": "11B", "quadrupole_coupling_size_MHz": 0.298, "highest_NQR_line_MHz": 0.149}}}, "ground_state": {"method": "r²SCAN", "program": "dft", "energy_above_hull_meV_per_atom": 24, "magnetic_order": "none"}, "notes_on_the_results": {"notes": ["By Löwdin's projections in the DFT code, Os's d orbitals hold 6.82 electrons, and dxy + dx²−y² − (dxz + dyz)/2 − dz² is −0.19, with z along the axis of Vzz. These counts move charge from anions to cations, so they compare only between sites with like neighbours, and to about 0.03 electron. A positive imbalance makes Vzz more positive, but uneven p orbitals, which aren't counted, often outweigh it.", "At Nb and B, a coarser mesh of k-points may change the gradient by up to a quarter, or by 0.04 × 10²¹ V/m² where it is small."]}, "run_times": {"this_property": ["r²SCAN single point with electric field gradients (20 atoms, 768 k-points): 1.9 min on 4 vCPUs (Intel Xeon).", "r²SCAN single point with electric field gradients on a coarser k-mesh as a check (20 atoms, 360 k-points): 20 s on 4 vCPUs (Intel Xeon).", "r²SCAN single point (20 atoms, 360 k-points): 18 s on 16 vCPUs (AMD EPYC).", "Together these used 14 vCPU-minutes."]}}